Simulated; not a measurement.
{"formula": "ZnSnP2", "space_group": "P-4m2", "property": "phonon spectrum", "method": {"name": "harmonic phonons by finite displacements in r²SCAN", "program": "The DFT code for the forces and phonopy 4.13 for the interpolation, with our own scripts for the force constants and sums", "known_error": "In our tests of r²SCAN on insulators without moments, the highest optical frequency at Γ, without any longitudinal shift, was typically 1.3% from the measured one (91 crystals) and the entropy at 298 K 1.2% (62), with nine in ten within about 6 and 4%, but one soft polar mode was 30% too low."}, "notes": ["The force constants are from frozen waves at 7 distinct wavevectors, on a superlattice that is at least 11 Å across.", "The LO–TO splitting is from Born charges and ε∞ found by perturbation theory with r²SCAN.", "The optical frequencies at Γ are without the shift of the longitudinal modes.", "The sums over the modes are given whether or not the crystal survives to each temperature, and leave out anharmonicity and thermal expansion.", "An instability between the calculated wavevectors could be missed, as could a weak one to a uniform strain.", "The Debye temperature is that of a Debye spectrum with the same mean frequency, and can lie far from the usual one, which rests on the sound waves.", "The dispersion's lines are in the reciprocal axes of the conventional cell, and run from Γ up to the wave that doubles the primitive cell. A point with * is interpolated, which is least sure for the lowest branches, and can make a real mode imaginary. At ζ = 0 the longitudinal modes have their shift for that direction.", "The values leave out spin–orbit coupling."], "structure": {"cell": {"a": 4.004, "c": 5.634}, "sites": [["Zn", "1a", 0, 0, 0], ["Sn", "1c", 0.5, 0.5, 0.5], ["P", "2g", 0, 0.5, 0.2269]], "relaxed_in": "r²SCAN", "starting_structure": "a calculated one from the Alexandria database"}, "values": {"has_imaginary_modes": false, "highest_frequency_cm-1": 365, "optical_frequencies_at_gamma_cm-1": [85, 85, 194, 312, 312, 325, 329, 329, 336], "highest_longitudinal_frequency_at_gamma_cm-1": 352, "frequencies_at_zone_boundary_cm-1": {"R": [61, 62, 70, 76, 183, 191, 310, 313, 326, 331, 337, 344], "Z": [69, 69, 79, 79, 122, 151, 312, 312, 328, 330, 330, 363], "X": [73, 81, 103, 111, 154, 167, 311, 314, 319, 327, 337, 365], "M": [79, 91, 91, 91, 203, 203, 315, 324, 324, 332, 334, 340], "A": [97, 103, 121, 121, 178, 178, 299, 313, 327, 327, 344, 361]}, "dispersion_cm-1": {"(ζ, 0, 0)": {"ζ = 0": [0, 0, 0, 85, 85, 194, 312, 322, 325, 329, 336, 351], "ζ = 1/8*": [26, 34, 55, 86, 96, 190, 313, 315, 324, 329, 341, 353], "ζ = 1/4*": [48, 66, 87, 100, 112, 181, 308, 313, 323, 329, 341, 359], "ζ = 3/8*": [64, 85, 91, 115, 136, 174, 309, 312, 323, 328, 338, 363], "ζ = 1/2": [73, 81, 103, 111, 154, 167, 311, 314, 319, 327, 337, 365]}, "(ζ, ζ, 0)": {"ζ = 0": [0, 0, 0, 85, 85, 194, 312, 322, 325, 329, 336, 351], "ζ = 1/8*": [43, 51, 68, 92, 101, 186, 311, 313, 323, 331, 342, 354], "ζ = 1/4*": [72, 82, 98, 117, 134, 178, 304, 314, 323, 332, 341, 358], "ζ = 3/8*": [82, 91, 95, 101, 183, 193, 311, 315, 323, 332, 338, 350], "ζ = 1/2": [79, 91, 91, 91, 203, 203, 315, 324, 324, 332, 334, 340]}, "(0, 0, ζ)": {"ζ = 0": [0, 0, 0, 85, 85, 196, 312, 312, 329, 329, 336, 352], "ζ = 1/8*": [22, 22, 37, 85, 85, 192, 312, 312, 329, 329, 334, 354], "ζ = 1/4*": [43, 43, 72, 85, 85, 181, 312, 312, 329, 329, 331, 359], "ζ = 3/8*": [60, 60, 83, 83, 104, 164, 312, 312, 329, 329, 329, 362], "ζ = 1/2": [69, 69, 79, 79, 122, 151, 312, 312, 328, 330, 330, 363]}}, "density_of_states": {"bin_width_cm-1": 20, "percent_of_modes": [0, 0, 2, 8, 16, 8, 1, 2, 8, 3, 0, 0, 0, 0, 0, 18, 19, 12, 1]}, "mean_frequency_cm-1": 220, "mean_frequency_by_element_cm-1": {"Zn": 150, "Sn": 138, "P": 296}, "debye_temperature_of_the_mean_frequency_K": 422, "widest_gap_cm-1": 96, "branch_groups": [{"branches": 6, "range_cm-1": [0, 203], "kinetic_energy_percent": {"Zn": 43, "Sn": 43, "P": 14}}, {"branches": 6, "range_cm-1": [299, 365], "kinetic_energy_percent": {"P": 86}}], "zero_point_energy_meV_per_atom": 41.0, "vibrational_free_energy_meV_per_atom": {"50 K": 40, "100 K": 37, "200 K": 21, "298 K": -4, "600 K": -124, "1000 K": -341}, "vibrational_entropy_J_per_K_mol_atoms": {"50 K": 3.1, "100 K": 9.4, "200 K": 20.7, "298 K": 29.1, "600 K": 45.6, "1000 K": 58.1}, "isochoric_heat_capacity_J_per_K_mol_atoms": {"50 K": 6.1, "100 K": 12.5, "200 K": 19.7, "298 K": 22.3, "600 K": 24.2, "1000 K": 24.7}, "isochoric_specific_heat_at_298_K_J_per_g_K": 0.362, "mean_on_site_force_constant_N_per_m": {"Zn": 110, "Sn": 187, "P": 173}, "rms_displacement_along_one_axis_at_298_K_Å": {"Zn": 0.099, "Sn": 0.086, "P": 0.086}, "rms_displacement_along_one_axis_at_0_K_Å": {"Zn": 0.047, "Sn": 0.037, "P": 0.048}, "rms_displacement_by_axis_at_298_K_Å": {"Zn": {"c": 0.1, "perpendicular to c": 0.099}, "Sn": {"c": 0.088, "perpendicular to c": 0.085}, "P": {"c": 0.085, "perpendicular to c": 0.087}}}, "measured": ["Measured on ZnSnP2 (chalcopyrite, I-42d): Debye temperature 352 K.", "Measured on ZnSnP2 (I-42d): standard entropy 138.6 J/(mol K)."], "ground_state": {"method": "r²SCAN", "program": "dft", "energy_above_hull_meV_per_atom": 0, "magnetic_order": "none"}, "notes_on_the_results": {"notes": ["The zone's boundary is listed only where a wave doubles the cell. The softest mode there has 82% of its kinetic energy on Sn and 18% on P, and moves the atoms mostly perpendicular to c.", "The remaining notes are on the crystal's structure and ground state.", "At its size, the gap in r²SCAN is typically 20 to 40% too narrow, by our tests, and can be under half the real one."]}, "run_times": {"this_property": ["r²SCAN single point, 7 runs (4 atoms, 576 k-points): 10 to 26 s each on 4 vCPUs (AMD EPYC), summing to 2.6 min.", "r²SCAN single point, 21 runs: from 9 s (8 atoms, 288 k-points) to 22 s (16 atoms, 144 k-points) on 16 vCPUs (AMD EPYC), summing to 4.8 min.", "r²SCAN DFPT permittivity and Born charges with their ground state (4 atoms, 256 k-points, further k-points of its own for the field's response): 60 s on 4 vCPUs (AMD EPYC).", "phonopy, phonon spectrum and thermal properties from given force constants (4 atoms): 1 s on 4 vCPUs (Intel Xeon).", "phonopy, phonon density of states from given force constants (4 atoms): 1 s on 4 vCPUs (Intel Xeon).", "phonopy, phonon dispersion from given force constants (4 atoms): 1 s on 4 vCPUs (Intel Xeon).", "Together these used 92 vCPU-minutes."]}}